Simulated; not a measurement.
{"formula": "NaLu(SeO4)2", "space_group": "C2/m", "property": "effective masses", "method": {"name": "r²SCAN without spin–orbit coupling or phonons, as the bare bands' conductivity masses, averaged over each edge's carriers at 300 K", "program": "The DFT code and BoltzTraP2 26.3.1", "known_error": "We have no test on bands as narrow as its holes', whose masses depend strongly on the functional, and whose real carriers often hop as small polarons, while in our tests the electrons' masses of 12 semiconductors were 8% off HSE06's."}, "notes": ["A carrier's mass is the harmonic mean over directions.", "The distance to the next band is the least at one k-point, among the states within 0.1 eV of the edge.", "r²SCAN puts lutetium's filled 4f level too high, so it may form the valence top here or mix into it, where a real crystal's doesn't.", "Values are capped at 50 mₑ. A heavier mass is only rough, and the interpolation's noise can make it far too light.", "Coordinates of k are in the reciprocal axes of the conventional cell.", "The remaining notes are on the crystal's structure and ground state.", "The gap in r²SCAN is typically 20 to 30% too narrow, by our tests."], "structure": {"cell": {"a": 8.664, "b": 5.669, "c": 7.295, "beta": 90.82}, "sites": [["Na", "2a", 0, 0, 0], ["Lu", "2c", 0, 0, 0.5], ["Se", "4i", 0.3568, 0, 0.2563], ["O", "4i", 0.2445, 0, 0.4368], ["O", "4i", 0.2664, 0, 0.0628], ["O", "8j", 0.0313, 0.263, 0.7238]], "relaxed_in": "r²SCAN", "starting_structure": "a calculated one, made by putting other elements into a structure from the Materials Project or the Crystallography Open Database and relaxing it with the learned potential PET-OMat"}, "values": {"electron_mass_mₑ": 0.58, "electron_masses_by_direction_mₑ": {"along b": 0.46, "at 8° from the normal to the bc plane": 0.64, "at 8° from c": 0.72}, "electron_density_of_states_mass_mₑ": 0.58, "effective_density_of_conduction_states_at_300_K_per_cm3": 1.1e+19, "conduction_bottom_at": "Γ", "distance_to_the_next_conduction_band_eV": 1.32, "hole_mass_mₑ": 5.6, "hole_masses_by_direction_mₑ": {"along b": 2.1, "at 10° from the normal to the ab plane": 19, "at 10° from a": "over 50"}, "hole_density_of_states_mass_mₑ": 10, "effective_density_of_valence_states_at_300_K_per_cm3": 8.4e+20, "valence_top_at": "zone-boundary point k = (1, 0, 0)", "distance_to_the_next_valence_band_eV": 0.22}, "ground_state": {"method": "r²SCAN", "program": "dft", "energy_above_hull_meV_per_atom": 9, "magnetic_order": "none"}, "notes_on_the_results": {"notes": ["Holes, whose edge lies at the zone-boundary point k = (1, 0, 0): 2.14 mₑ along b, 19.3 at 10° from the normal to the ab plane and 76 at 10° from a, with a harmonic mean of 5.65. Their density-of-states mass, with all bands and valleys, is 10.4 mₑ. At the edge's own wavevector, the next band lies 0.33 eV lower. Among the states within 0.1 eV of the edge, that vertical distance falls to about 0.22 eV.", "The remaining notes are on the crystal's structure and ground state.", "The crystal lies 9 meV per atom above another structure of this formula, one built by analogy with a form of NaTmS₂O₈, in space group P2_1/m."]}, "run_times": {"this_property": ["r²SCAN single point with band energies (12 atoms, 48 k-points, bands at 82 k-points): 37 s on 4 vCPUs (Intel Xeon).", "r²SCAN single point with band energies, 4 runs (12 atoms, 48 k-points): from 9 s to 14 s (both of those: bands at 320 k-points) on 16 vCPUs, summing to 46 s.", "BoltzTraP2, band interpolation and Boltzmann transport (12 atoms, 4 bands, 589 irreducible k-points): 8 s on 4 vCPUs (AMD EPYC).", "Together these used 15 vCPU-minutes."]}}